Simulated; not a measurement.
{"formula": "YCu2", "space_group": "Imma", "property": "the elastic constants, and the bulk, shear and Young's moduli, in HSE06+D3", "method": {"name": "small strains in HSE06, starting from the crystal as relaxed in HSE06+D3", "program": "dft", "run_in": "HSE06+D3", "as_run": ["The DFT code strained the relaxed crystal in HSE06+D3. Its stresses are corrected for a coarse k-mesh by runs of r²SCAN+rVV10. r²SCAN has next to no gap there, so that correction is rough."], "in_general": "The crystal is relaxed in HSE06, with D3 dispersion if its ground state is in HSE06+D3 or has layers, chains or molecules, and strained slightly along each independent direction, in its magnetic order. Each cell's atoms are relaxed on a coarse k-mesh, and r²SCAN's change of stress on a fine one corrects for that, except in magnetic, correlated or nearly gapless insulators. The moduli are Hill's means at 0 K. The DFT code relaxes the crystal and each strained cell's atoms, and gives the stresses. Our own scripts combine them and fit the constants."}, "caution": "Some of these results are doubtful; see the notes after them.", "structure": {"cell": {"a": 4.371, "b": 6.607, "c": 7.031}, "sites": [["Y", "4e", 0, 0.25, 0.0488], ["Cu", "8h", 0, 0.0567, 0.6654]], "relaxed_in": "HSE06+D3", "starting_structure": "a measured one from the Crystallography Open Database"}, "values": {"bulk_modulus_in_HSE06+D3_in_GPa": 93, "shear_modulus_in_HSE06+D3_in_GPa": 20, "Young's_modulus_in_HSE06+D3_in_GPa": 57}, "notes_on_the_results": {"notes": ["The DFT code strained the relaxed crystal in HSE06+D3. Its stresses are corrected for a coarse k-mesh by runs of r²SCAN+rVV10. r²SCAN has next to no gap there, so that correction is rough.", "Elastic constants in GPa (atoms relaxed under strains of about 2%, x along a and y in the plane of a and b): C₁₁ = 150, C₁₂ = 54.9, C₁₃ = 86.9, C₂₂ = 130, C₂₃ = 69.2, C₃₃ = 139, C₄₄ = 19.5, C₅₅ = 28.9, C₆₆ = 6.0.", "A polycrystal, by Hill's mean: bulk modulus 92.8 GPa, shear modulus 20.3 GPa, Young's modulus 56.9 GPa, Poisson's ratio 0.40. The crystal is so anisotropic that the mean is only a rough guide, since Reuss's and Voigt's bounds put the shear modulus between 15.9 and 24.8 GPa.", "With 192 k-points on the coarse mesh in place of 144, the bulk and shear moduli are 92.8 and 20.5 GPa, and single strains' stiffnesses move by up to 16%.", "Held at the hybrid's lattice and not its own, and with its atoms relaxed, r²SCAN+rVV10 gives a bulk modulus of 104 GPa and a shear modulus of 23.5 GPa."], "on_the_method": {"caveats": ["With 192 k-points on the coarse mesh in place of 144, the bulk and shear moduli are 92.8 and 20.5 GPa, and single strains' stiffnesses move by up to 16%."]}}, "run_times": {"this_calculation": ["r²SCAN+rVV10 relaxation in a fixed cell for the elastic constants, 7 runs (6 atoms, 16×16×16 k-mesh): from 64 s to 4.5 min (both of those: 4 steps) on 16 vCPUs, summing to 15 min.", "HSE06+D3 relaxation in a fixed cell for the elastic constants, 6 runs (6 atoms, 144 k-points): from 2.5 min (3 steps) to 5.3 min (5 steps) on 16 vCPUs, summing to 22 min.", "r²SCAN+rVV10 single point for the elastic constants, 12 runs (6 atoms): from 10 s (144 k-points) to 12 s (192 k-points) on 4 vCPUs (AMD EPYC), summing to 2.2 min.", "r²SCAN+rVV10 single point for the elastic constants, 6 runs (6 atoms, 16×16×16 k-mesh): 20 to 23 s each on 16 vCPUs (AMD EPYC), summing to 2.1 min.", "HSE06+D3 single point for the elastic constants, 6 runs (6 atoms, 192 k-points): 48 s to 1.9 min each on 16 vCPUs (AMD EPYC), summing to 6.7 min.", "Together these used 12 vCPU-hours."]}}